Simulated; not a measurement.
{"formula": "W2MoTe6", "space_group": "P-6m2", "property": "electronic permittivity and Born charges", "method": {"name": "HSE06 perturbation theory, with the ions held, on the structure from r²SCAN+rVV10", "program": "dft", "known_error": "In our tests of HSE06 on 19 crystals without moments, the electronic permittivity was typically 2% from the measured one, and at worst 35% too low."}, "notes": ["The indices and the reflectance, at normal incidence, hold well below the gap and above the vibrations, and the polarisability is by Clausius and Mossotti's relation. A single permittivity is a mean over directions, and the single index and the reflectance follow from the mean electronic permittivity. The principal indices are listed lowest first, and the birefringence is their spread.", "Tensors have x along a and y in the plane of a and b, and a Born tensor is that of the atom at its site's listed position, with a row for each direction of the field. An element's sites are numbered in the structure's order.", "The structure's stability wasn't tested in HSE06.", "The values leave out spin–orbit coupling.", "The remaining notes are on the crystal's structure and ground state.", "Without spin–orbit coupling, a narrow gap in r²SCAN+rVV10 of a compound of Sb, Te, Hg or Tl can be too wide as well as too narrow.", "With spin–orbit coupling a gap in r²SCAN+rVV10 is usually too narrow, so it needn't be nearer the real one than the gap without."], "caution": "Some of these results are doubtful; see the notes after them.", "structure": {"cell": {"a": 3.539, "c": 22.045}, "sites": [["W", "2g", 0, 0, 0.3221], ["Mo", "1c", "1/3", "2/3", 0], ["Te", "2g", 0, 0, 0.0815], ["Te", "2h", "1/3", "2/3", 0.2404], ["Te", "2h", "1/3", "2/3", 0.4037]], "relaxed_in": "r²SCAN+rVV10", "starting_structure": "a calculated one from the Alexandria database"}, "values": {"electronic_permittivity": 13.3, "refractive_index": 3.64, "principal_refractive_indices": [2.555, 4.077, 4.077], "birefringence": 1.522, "reflectance_below_the_gap": 0.324, "electronic_polarisability_Å3_per_formula_unit": 45.8, "electronic_permittivity_tensor": [[16.6, 0, 0], [0, 16.6, 0], [0, 0, 6.53]], "born_charges_e": [{"site": "W", "mean": -2.09, "tensor": [[-2.64, 0, 0], [0, -2.64, 0], [0, 0, -0.97]]}, {"site": "Mo", "mean": -2.55, "tensor": [[-3.3, 0, 0], [0, -3.3, 0], [0, 0, -1.07]]}, {"site": "Te1", "mean": 1.28, "tensor": [[1.65, 0, 0], [0, 1.65, 0], [0, 0, 0.55]]}, {"site": "Te2", "mean": 1.04, "tensor": [[1.33, 0, 0], [0, 1.33, 0], [0, 0, 0.46]]}, {"site": "Te3", "mean": 1.04, "tensor": [[1.31, 0, 0], [0, 1.31, 0], [0, 0, 0.49]]}]}, "ground_state": {"method": "r²SCAN+rVV10", "program": "dft", "energy_above_hull_meV_per_atom": 32, "magnetic_order": "none"}, "notes_on_the_results": {"notes": ["The field's k-mesh was a little too coarse. So HSE06's response is corrected by two thirds of the change that r²SCAN shows from that mesh to a converged one, since HSE06's electronic permittivity changed by about that share in our tests. Uncorrected, the mean electronic permittivity is 12.90.", "Where the gap without exact exchange is narrow or closed, as it is here, HSE06's electronic permittivity can be far off.", "The remaining notes are on the crystal's structure and ground state.", "In a separate calculation of its elastic constants at 0 K, a strain lowered the structure's energy, so it came out mechanically unstable. These values are for it undistorted."]}, "run_times": {"this_property": ["HSE06 single point (9 atoms, 36 k-points): 17 s on 16 vCPUs (AMD EPYC).", "HSE06 DFPT permittivity and Born charges with their ground state (9 atoms, 36 k-points): 5.2 min on 32 vCPUs (AMD EPYC).", "r²SCAN DFPT permittivity and Born charges with their ground state (9 atoms, 36 k-points): 2.2 min on 4 vCPUs (AMD EPYC).", "r²SCAN DFPT permittivity and Born charges with their ground state (9 atoms, 162 k-points, 1,600-point k-mesh for the field's response in a reduced basis): 5.9 min on 16 vCPUs (AMD EPYC).", "Together these used 4.6 vCPU-hours."]}}